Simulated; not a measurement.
{"formula": "Li2PbSiS4", "space_group": "I-42m", "property": "electric field gradients and quadrupole couplings", "method": {"name": "r²SCAN", "program": "dft", "known_error": "In our tests on 74 crystals, 83 quadrupole couplings of various elements lay typically 10% from the measured ones, and within 25% four times in five, though small ones can be far off."}, "notes": ["The gradients are for atoms at rest. Vzz is the tensor's principal value of largest size. A coupling is the size of eQVzz/h, for the isotope's tabulated quadrupole moment Q (Stone, IAEA, INDC(NDS)-0833, 2021).", "Spin–orbit coupling is left out, which can move the gradients at and beside Pb. In our tests it moved some heavy elements' by next to nothing, and Bi's in Bi₂Se₃ by over half.", "We haven't compared a gradient at Pb with measurement, so the known error doesn't cover it.", "The remaining notes are on the crystal's structure and ground state.", "The gap in r²SCAN is typically 20 to 30% too narrow, by our tests.", "With spin–orbit coupling a gap in r²SCAN is usually too narrow, so it needn't be nearer the real one than the gap without."], "values": {"sites": {"Li": {"Vzz_1e21_V_per_m2": 0.181, "asymmetry": 0.0, "Vzz_axis": "along c", "isotope": "7Li", "quadrupole_coupling_size_MHz": 0.176, "highest_NQR_line_MHz": 0.088}, "Pb": {"Vzz_1e21_V_per_m2": 1.61, "asymmetry": 0.0}, "Si": {"Vzz_1e21_V_per_m2": -0.029, "asymmetry": 0.0}, "S": {"Vzz_1e21_V_per_m2": 9.54, "asymmetry": 0.69, "isotope": "33S", "quadrupole_coupling_size_MHz": 16.0, "highest_NQR_line_MHz": 8.61}}}, "structure": {"cell": {"a": 6.466, "c": 7.804}, "sites": [["Li", "4d", 0, 0.5, 0.25], ["Pb", "2a", 0, 0, 0], ["Si", "2b", 0, 0, 0.5], ["S", "8i", 0.1906, 0.1906, 0.3432]], "relaxed_in": "r²SCAN", "starting_structure": "a calculated one, made by putting other elements into a structure from the Materials Project or the Crystallography Open Database and relaxing it with the learned potential PET-OMat"}, "ground_state": {"method": "r²SCAN", "program": "dft", "energy_above_hull_meV_per_atom": 0, "magnetic_order": "none"}, "run_times": {"this_property": ["r²SCAN single point with electric field gradients (8 atoms, 6×6×6 k-mesh): 10 s on 4 vCPUs (Intel Xeon)."]}}